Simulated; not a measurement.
{"molecule": "SiClBrI2", "what": "The cross section and rate for the ionisation of bromochlorodiiodosilane by electrons, with its polarisability, in the gas", "formula": "BrClI2Si", "about": "Each species is calculated as one molecule in vacuum, in its lowest form found. Molecules are chosen to fill series, and some have never been made.", "series": ["The ions of SiBrI2X, in the gas", "The ions of SiClI2X, in the gas", "The ions of SiClBrX2, in the gas", "The ions of SiClBrIₙ, in the gas"], "method": {"structure": "The lowest form found of the neutral, a singlet, from starts that the learned potential OrbMol-v2 proposed. It was relaxed in ωB97X-D3(BJ), in PySCF.", "cross_section": "The binary-encounter-Bethe (BEB) model of Kim and Rudd (Phys. Rev. A 50, 3954), a formula with no fitted constant, on the binding and kinetic energies of Hartree–Fock orbitals from PySCF 2.15.1. Those are in def2-TZVP. The level with the largest share (92%) of the orbital that ωB97X-D3(BJ)'s ion lacks is moved to ωB97M-V's vertical ionisation energy, as is any that lies above that, and the others keep Hartree–Fock's energies, which are often too deep. The rates depend strongly on those levels, so they're rougher than the peak. It's the total over all the ions that a collision gives, but leaves out excitation followed by autoionisation. Orbitals of like energies are listed together. Atoms beyond Ne have that basis uncontracted, and SBKJC core potentials, after Huo and Kim (Chem. Phys. Lett. 319, 576). Ionisation from those cores is left out.", "on_G₀W₀'s_levels": "The same sum, on ωB97X-D3(BJ)'s orbitals in that basis, with their binding energies from PySCF's G₀W₀ (density-fitted, by analytic continuation), and with no level moved. Each estimates a band of the photoelectron spectrum, without spin–orbit coupling, though beyond about 20 eV a real band often breaks up into satellites. Levels that DFT puts deeper than 40 eV only keep DFT's energies, and are marked so. A level's make-up is Löwdin's, in the free atoms' orbitals.", "dipole_and_polarisability": "ωB97M-V without its VV10 term, in PySCF, with all electrons in x2c-TZVPPall and diffuse functions. The polarisability is the electronic part alone, from the dipole in small static fields."}, "checks_against_measurements": ["On 13 measured peak cross sections of main-group molecules (etchants, CO2 and halides of Si, Ga, Ge and Sn), BEB on Hartree–Fock's levels is off by a mean of 1.54 Å² (20.6%), and it misses the limits that were set beforehand (20% in values, 50% in their differences, and 85% of those with the right sign). Its mean signed error is -9.8%, and its largest is 3.71 Å². Its differences between related molecules are 38% off, and 10 of the 11 that are clearly not zero have the right sign. On those 13, BEB on G₀W₀'s levels is off by 22.7%, and misses the limits too. On 7 more (alcohols, oxides of nitrogen and C2H2), which are too few to judge, the two are off by 12.5% and 20.6%, or 16.1% and 19.5% with a rough value for SiMe4.", "The rates, and the cross sections away from the peak, aren't checked.", "On 240 measured photoelectron bands up to 20 eV, of 50 small closed-shell molecules with no metal (matched in order), G₀W₀ is off by a mean of 0.24 eV (1.6%) and at most 1.0 eV, which passes the limit of 3% that was set beforehand. On 58 measured first bands of closed shells, many with heavy atoms, G₀W₀ is off by a mean of 0.15 eV (1.3%) and at most 0.5 eV, which passes the limit of 3% that was set beforehand. Radicals' aren't checked.", "On 16 measured polarisabilities (of hydrides, halides, three metallocenes and OsO4), ωB97M-V is off by a mean of 0.31 Å³ (3.6%), which passes the limit of 6% that was set beforehand, as do its trends. It had no case like this one, so this counts as unchecked."], "vertical_ionisation_energy_eV": {"ωB97M-V": 9.7, "PBE0-D3(BJ)": 9.38, "r²SCAN-D4": 9.23, "B2GP-PLYP-D3(BJ)": 9.55, "CCSD(T)": 9.68}, "Hartree–Fock_orbitals_[binding_eV,kinetic_eV,electrons]": [[10.3, 14.4, 2, "moved to the ionisation energy"], [10.6, 14.6, 2], [10.8, 14.8, 2], [11.2, 13.6, 2], [11.7, 17.7, 2], [12.2, 18.4, 2], [13.0, 19.2, 4], [14.7, 17.2, 4], [15.3, 19.2, 2], [18.6, 15.3, 2], [24.9, 10.5, 2], [25.7, 9.8, 2], [29.0, 13.0, 2], [30.9, 13.3, 2]], "BEB_cross_section_Å²": {"10 eV": 0.063, "12 eV": 1.07, "15 eV": 4.12, "20 eV": 9.19, "30 eV": 15.1, "50 eV": 18.9, "70 eV": 19.0, "100 eV": 17.6, "200 eV": 13.0, "500 eV": 7.23, "1000 eV": 4.28}, "its_peak": {"eV": 60, "Å²": 19.2}, "BEB_rate_coefficient_for_Maxwellian_electrons_m³_per_s": {"kT = 2 eV": {"value": 6.4e-16, "with_the_methods'_highest_and_lowest_ionisation_energies": [6.4e-16, 7.1e-16]}, "kT = 3 eV": {"value": 5.2e-15, "with_the_methods'_highest_and_lowest_ionisation_energies": [5.2e-15, 5.6e-15]}, "kT = 5 eV": {"value": 3.2e-14, "with_the_methods'_highest_and_lowest_ionisation_energies": [3.2e-14, 3.4e-14]}, "kT = 10 eV": {"value": 1.6e-13, "with_the_methods'_highest_and_lowest_ionisation_energies": [1.6e-13, 1.6e-13]}}, "on_G₀W₀'s_levels": {"G₀W₀_levels_[binding_eV,kinetic_eV,electrons,make-up]": [[9.9, 14.7, 2, "95% I 5p"], [10.2, 15.2, 2, "87% I 5p"], [10.4, 15.7, 2, "74% I 5p"], [10.8, 14.0, 2, "90% I 5p"], [11.1, 17.9, 2, "44% Br 4p, 42% I 5p"], [11.5, 18.6, 2, "69% Br 4p"], [12.2, 19.8, 4, "50% Cl 3p, 26% Br 4p"], [13.7, 16.2, 4, "32% Cl 3p, 26% I 5p"], [14.3, 19.2, 2, "42% Cl 3p, 25% Br 4p"], [17.2, 14.9, 2, "24% Si 3s, 23% Cl 3p"], [21.5, 10.7, 2, "85% I 5s"], [22.2, 10.1, 2, "73% I 5s"], [24.8, 13.5, 2, "72% Br 4s"], [26.1, 12.8, 2, "67% Cl 3s"]], "BEB_cross_section_Å²": {"10 eV": 0.0126, "12 eV": 1.42, "15 eV": 5.07, "20 eV": 10.6, "30 eV": 17.1, "50 eV": 21.0, "70 eV": 20.9, "100 eV": 19.3, "200 eV": 14.1, "500 eV": 7.79, "1000 eV": 4.6}, "its_peak": {"eV": 58, "Å²": 21.2}, "BEB_rate_coefficient_for_Maxwellian_electrons_m³_per_s": {"kT = 2 eV": 7.8e-16, "kT = 3 eV": 6.2e-15, "kT = 5 eV": 3.8e-14, "kT = 10 eV": 1.8e-13}, "agreement": "Its first level, at 9.93 eV, is within 1% of ωB97M-V's vertical ionisation energy without its spin–orbit shift. Its peak is 10% above that on Hartree–Fock's levels, and its rate at kT = 3 eV is 20% above theirs."}, "in_ωB97M-V": {"dipole_moment_D": 0.42, "mean_polarisability_Å³": 19.0}, "atoms_in_ωB97X-D3(BJ)_Å": "Si 0.000 0.000 0.000; Cl -0.092 1.532 -1.326; Br -1.320 0.447 1.686; I 2.248 -0.237 0.782; I -0.720 -2.013 -1.071", "run_times": ["ωB97X-D3(BJ) relaxations of a neutral species, with its vibrations, and its single points in four functionals and with spin–orbit coupling, and its ions at that structure, its Hartree–Fock orbitals and its dipole in small fields, in PySCF (5 atoms): 656 s on 8 vCPUs (AMD EPYC).", "ωB97X-D3(BJ) single points of a neutral and its cation, with the neutral's Hartree–Fock orbitals and G0W0 levels, in PySCF (5 atoms): 105 s on 8 vCPUs (Intel Xeon)."]}